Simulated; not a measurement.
{"formula": "MgZn2Te3", "space_group": "Cc", "property": "point defect", "of": {"defect": "Te vacancy", "site": ["Te", "4a", 0.3702, 0.2424, 0.6284]}, "method": {"name": "DD-RSH-CAM supercell at one k-point, with the atoms held where r²SCAN+rVV10 left them after a search in PBEsol, and corrected for its size", "program": "VASP 6.6.1, with our DFT code for the band gap and the permittivities, and pydefect 0.10.1 for the correction", "known_error": "Seven anion vacancies' levels were 0.2 eV from measured ones on average."}, "notes": ["Charges from +2 to 0 were calculated, in a supercell of 48 atoms whose images lie 11.6 Å apart. There, at one mean-value k-point, away from Γ, VASP relaxed nine defect structures with PBEsol, and then, with r²SCAN+rVV10, the best at each charge that the defect held. A relaxation stops, often at its first step in the second functional, once it is predicted to gain under 4 meV more in the first or 8 meV in the second, and that gain is counted. One that runs out of steps may have up to 50 meV left. The size correction (after Kumagai and Oba) uses a static permittivity of 9.2 to 9.3 by axis. Of three sites it is on the one that is lowest at a charge of +2, by 0.02 and 0.15 eV in PBEsol. Its other charges were started only there, and on another site its levels may differ.", "Only the nearest neighbours are listed, so longer bonds may be left out.", "The remaining notes are on the crystal's structure and ground state.", "The gap in r²SCAN+rVV10 is typically 20 to 30% too narrow, by our tests.", "With spin–orbit coupling a gap in r²SCAN+rVV10 is usually too narrow, so it needn't be nearer the real one than the gap without."], "caution": "Some of these results are doubtful; see the notes after them.", "structure": {"cell": {"a": 7.594, "b": 13.187, "c": 7.57, "beta": 109.24}, "sites": [["Mg", "4a", 0, 0.0854, 0], ["Zn", "4a", 0.0005, 0.2537, 0.4993], ["Zn", "4a", 0.0011, 0.417, -0.0005], ["Te", "4a", 0.3681, 0.4094, 0.1139], ["Te", "4a", 0.3702, 0.2424, 0.6284], ["Te", "4a", 0.3875, 0.082, 0.1295]], "relaxed_in": "r²SCAN+rVV10", "starting_structure": "a calculated one from the Alexandria database"}, "values": {"host_band_gap_eV": 3.13, "stable_charges": [2, 0], "further_charges_may_be_stable": true, "transition_levels": [{"charges": "+2/0", "above_valence_band_eV": 1.42, "below_conduction_band_eV": 1.7}]}, "ground_state": {"method": "r²SCAN+rVV10", "program": "our DFT code", "energy_above_hull_meV_per_atom": 15, "magnetic_order": "none"}, "notes_on_the_results": {"notes": ["VASP then ran DD-RSH-CAM on three of the defect's structures and on the perfect cell, with the atoms held. Those are the states that were stable in r²SCAN or might become so, and the hybrid hasn't tested any other charge. The valence-band top is the perfect cell's highest level, moved by r²SCAN's step from its k-point to the true top, and the gap of 3.1 eV is DD-RSH-CAM's by our DFT code. These values leave out spin–orbit coupling, which narrows the ground state's gap by 0.25 eV. DD-RSH-CAM's share of exact exchange falls from 100% at short range to 15% at long range, which is the inverse of the crystal's electronic permittivity, and is half way between at 0.4 Å.", "As the Fermi level rises through the gap, the defect's charge seems to go from +2 to 0. (+2/0) lies 1.42 eV above the valence-band top and 1.70 eV below the conduction-band bottom. It takes more than one electron at once (negative U), and there the charge +1 lies 0.30 eV higher. No negative state was found to be stable in the gap.", "Counting from the valence-band top, the study from r²SCAN+rVV10's energies, in HSE06's gap of 2.6 eV, has (+2/0) at 1.14 eV. That puts (+2/0) 1.45 eV below HSE06's conduction-band bottom.", "At a charge of +2, its 3 nearest Zn (at first 2.65 Å away) move about 0.65 Å outwards, and its nearest Mg (at first 2.78 Å away) moves about 0.55 Å outwards. At a charge of 0, one Zn atom nearby moves 1.0 Å towards the site, and then has 1 Mg at 2.76 Å and 3 Te at 2.84 to 2.96 Å, while 2 other Zn atoms move 0.5 to 0.6 Å away from the site.", "No run was made at a negative charge, since the search stops where PBEsol shows no level of the defect's own for more electrons, so such a state isn't ruled out.", "The study in r²SCAN has these doubts, which the hybrid hasn't tested. With the Fermi level at the conduction-band bottom, Zn on Te's site and a distant vacancy of Zn together cost 2.3 eV less, so there this vacancy may turn into such a pair. A separate search, for the crystal's doping limits, found this defect lower, with a formation energy at the valence-band top of 4.38 eV at a charge of −1, 6.12 eV at −2 and 9.07 eV at −3, though perhaps on another site. So a stable charge or a level may be missing or wrong here."]}, "run_times": {"this_property": ["Our DFT code, r²SCAN DFPT permittivity and Born charges with their ground state (12 atoms, 36 k-points, 108-point k-mesh for the density and further k-points of its own for the field's response): 10 min on 4 vCPUs (Intel Xeon 6975P-C).", "Our DFT code, RPA@r²SCAN dielectric matrix at one q-point with its ground state (12 atoms, 1 k-point, 1,493 empty bands, 150 eV screening cutoff): 29 s on 16 vCPUs (AMD EPYC).", "Our DFT code, DD-RSH-CAM single point (12 atoms, 3×3×3 k-mesh): 1.9 min on 16 vCPUs (AMD EPYC).", "Our DFT code, DD-RSH-CAM's screened stand-in single point with band energies (12 atoms, 3×3×3 k-mesh, bands at 3 k-points): 2.5 min on 16 vCPUs (AMD EPYC).", "Our DFT code, r²SCAN single point, 2 runs (12 atoms): 14 s (3×3×3 k-mesh) and 23 s (5×5×5 k-mesh) on 4 vCPUs.", "Our DFT code, r²SCAN single point with band energies, 3 runs (12 atoms): from 13 s (3×3×3 k-mesh, bands at 5 k-points) to 76 s (4×4×4 k-mesh, bands at 4 k-points) on 4 vCPUs, summing to 1.9 min.", "Our DFT code, HSE06 single point with band energies (12 atoms, 3×3×3 k-mesh, bands at 3 k-points): 2.2 min on 16 vCPUs (AMD EPYC).", "Our DFT code, r²SCAN DFPT Γ-point phonons, permittivity and Born charges with their ground state (12 atoms, 36 k-points, 6×6×6 k-mesh for the density and further k-points of its own for the field's response): 9 s on one H100 GPU.", "pydefect, finite-size charge corrections, 10 runs: 2 to 3 s each on 4 vCPUs, summing to 21 s.", "Its runs, timed or not, include those on the perfect crystal, and the semilocal search for the defect's structures."]}}